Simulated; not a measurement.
{"formula": "ScCrAsO6", "space_group": "P4_2nm", "property": "dielectric response", "method": {"name": "r²SCAN+U (U = 1 eV on Cr) finite displacements for the vibrations and the Born charges, by forces and Berry phases, and HSE06 perturbation theory for the electronic permittivity, at 0 K, in its magnetic order", "program": "dft", "known_error": "In our tests of this method on magnetic insulators in which HSE06 gave a value, most of them with a U, the electronic permittivity was typically 5% from the measured one (12 crystals, whose mean errors reached 10%), and the static one typically 7% (15, many measured at room temperature, whose mean errors reached 21%)."}, "notes": ["Perturbation theory here doesn't take r²SCAN with spin, so the electronic permittivity is HSE06's, on the same structure.", "The indices and the reflectance, at normal incidence, hold well below the gap and above the vibrations, and the polarisability is by Clausius and Mossotti's relation. A single permittivity is a mean over directions, and the single index and the reflectance follow from the mean electronic permittivity. The principal indices are listed lowest first, and the birefringence is their spread.", "Tensors have x along a and y in the plane of a and b, and a Born tensor is that of the atom at its site's listed position, with a row for each direction of the field. An element's sites are numbered in the structure's order.", "The listed frequencies are harmonic, at Γ and transverse, with each degenerate set given once, and a negative one is imaginary. Stability away from Γ wasn't calculated.", "The remaining notes are on the crystal's structure and ground state.", "r²SCAN+U can choose the wrong magnetic order, or give one to a crystal that really has none."], "caution": "Some of these results are doubtful; see the notes after them.", "structure": {"cell": {"a": 4.52, "c": 8.909}, "sites": [["Sc", "2a", 0, 0, 0], ["Cr", "2a", 0, 0, 0.3289], ["As", "2a", 0, 0, 0.6628], ["O", "4c", 0.1802, 0.1802, 0.5027], ["O", "4c", 0.2007, 0.2007, 0.8146], ["O", "4c", 0.2135, 0.2135, 0.1725]], "relaxed_in": "r²SCAN+U (U = 1 eV on Cr)", "starting_structure": "a calculated one from the Alexandria database"}, "values": {"static_permittivity": null, "electronic_permittivity": 5.62, "ionic_permittivity": null, "refractive_index": 2.37, "principal_refractive_indices": [2.367, 2.367, 2.38], "birefringence": 0.013, "reflectance_below_the_gap": 0.165, "electronic_polarisability_Å3_per_formula_unit": 13.2, "static_permittivity_tensor": null, "electronic_permittivity_tensor": [[5.6, 0, 0], [0, 5.6, 0], [0, 0, 5.66]], "born_charges_e": [{"site": "Sc", "mean": 4.32, "tensor": [[4.17, 0.08, 0], [0.08, 4.17, 0], [0, 0, 4.61]]}, {"site": "Cr", "mean": 5.44, "tensor": [[5.43, -1.38, 0], [-1.38, 5.43, 0], [0, 0, 5.46]]}, {"site": "As", "mean": 6.34, "tensor": [[6.56, -0.05, 0], [-0.05, 6.56, 0], [0, 0, 5.88]]}, {"site": "O1", "mean": -2.35, "tensor": [[-2.0, -0.49, 0.02], [-0.49, -2.0, 0.02], [-0.42, -0.42, -3.05]]}, {"site": "O2", "mean": -2.8, "tensor": [[-3.14, -1.9, -0.02], [-1.9, -3.14, -0.02], [-0.09, -0.09, -2.11]]}, {"site": "O3", "mean": -2.9, "tensor": [[-2.94, -1.23, 0.64], [-1.23, -2.94, 0.64], [0.43, 0.43, -2.82]]}], "infrared_active_frequencies_cm-1": [-140, 142, 162, 220, 251, 320, 339, 346, 370, 390, 400, 404, 462, 482, 526, 527, 565, 570, 598, 618, 711, 807], "permittivity_that_each_adds": null, "other_optical_frequencies_cm-1": [130, 192, 194, 286, 304, 342, 346, 448, 463, 506, 527, 639, 669, 712, 821], "highest_polar_longitudinal_frequency_cm-1": 831}, "ground_state": {"method": "r²SCAN+U", "program": "dft", "energy_above_hull_meV_per_atom": 135, "magnetic_order": "ferromagnetic"}, "notes_on_the_results": {"notes": ["The static permittivity is too unsure to count as a result. A vibration at Γ is imaginary, at 140i cm⁻¹, so in r²SCAN+U the crystal would distort, unless zero-point motion or heat holds it. The ions' response holds only at a minimum. Moving the atoms along the vibration at 140i cm⁻¹ would lower the space group to Cm or Pc, or further, depending on how its components are combined. From the electrons and the real vibrations alone, the static permittivity would be 52.1 in the plane of a and b and 20.1 along c, with a mean of 41.4. That leaves out a polar vibration that came out imaginary or at zero, so a real crystal's value may be far higher for a field along that vibration's dipole.", "The lowest optical vibration's kinetic energy is 68% O and 23% As, and the highest one's 99% O.", "By site, the lowest vibration's kinetic energy is 40% O1, 24% O3 and 23% As.", "Where the gap without exact exchange is narrow or closed, as it is here, HSE06's electronic permittivity can be far off.", "A comparison in PBEsol, with a U of 2.8 eV on Cr, on the crystal relaxed again, gave no result. In PBEsol+U the least direct gap is only 0.22 eV, under our limit of 0.3 eV, below which the response to a field may not be converged. That relaxation, and any run in PBEsol with phonons or Berry phases, count in this record's times, but not in its values.", "The remaining notes are on the crystal's structure and ground state.", "In our tests on oxides of tetravalent or pentavalent Cr, so narrow a gap in r²SCAN with a U was typically a quarter of HSE06's. So it may be several times too narrow, though the only one that we could set against measurement was too wide."]}, "run_times": {"this_property": ["r²SCAN+U finite-difference Γ-point phonons with their ground state (18 atoms, 192 k-points, spin-polarised): 12 min on 16 vCPUs (Intel Xeon).", "r²SCAN+U single point with Berry-phase polarisation, 22 runs (18 atoms, 320 k-points, spin-polarised): 14 s to 1.9 min each on 16 vCPUs, summing to 22 min.", "HSE06 single point (18 atoms, 75 k-points, spin-polarised): 78 s on 16 vCPUs (AMD EPYC).", "HSE06 DFPT permittivity and Born charges with their ground state (18 atoms, 75 k-points, further k-points of its own for the field's response, spin-polarised): 8.1 min on 32 vCPUs (Intel Xeon).", "PBEsol+U single point, 10 runs (18 atoms, spin-polarised): from 11 s (36 k-points, light settings) to 42 s (256 k-points) on 4 vCPUs (Intel Xeon), summing to 3.8 min.", "PBEsol+U search for the lowest filling of the orbitals, 2 runs (18 atoms, 18 k-points, spin-polarised, light settings): 12 to 56 s each on 4 vCPUs (Intel Xeon).", "PBEsol+U relaxation (18 atoms, 100 k-points, spin-polarised, 5 steps): 17 s on 16 vCPUs (Intel Xeon).", "PBEsol+U single point with band energies (18 atoms, 192 k-points, bands at 73 k-points, spin-polarised): 29 s on 16 vCPUs (Intel Xeon).", "PBEsol+U single point with band energies (18 atoms, 192 k-points, bands at 10 k-points, spin-polarised): 36 s on 4 vCPUs (Intel Xeon).", "Together these used 14 vCPU-hours."]}}